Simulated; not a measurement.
{"formula": "C10H8Cl4O6Pb", "space_group": "C2/c", "property": "effective masses", "method": {"name": "r²SCAN+rVV10 without spin–orbit coupling or phonons, as the bare bands' conductivity masses, averaged over each edge's carriers at 300 K", "program": "The DFT code and BoltzTraP2 26.3.1"}, "notes": ["A carrier's mass is the harmonic mean over directions.", "The distance to the next band is the least at one k-point, among the states within 0.1 eV of the edge.", "Spin–orbit coupling on its heavy atoms can change the masses markedly.", "Coordinates of k are in the reciprocal axes of the conventional cell.", "The remaining notes are on the crystal's structure and ground state.", "The gap in r²SCAN+rVV10 is typically 20 to 30% too narrow, by our tests."], "caution": "Some of these results are doubtful; see the notes after them.", "structure": {"cell": {"a": 12.976, "b": 15.784, "c": 7.795, "beta": 96.84}, "sites": [["Pb", "4e", 0, 0.048, 0.25], ["H", "8f", 0.1599, 0.123, 0.5217], ["H", "8f", 0.1851, 0.4113, 0.5262], ["H", "8f", 0.1924, 0.318, 0.6547], ["H", "8f", 0.2306, 0.4174, 0.7499], ["C", "8f", 0.1323, 0.1012, 0.8732], ["C", "8f", 0.1434, 0.247, 1.0047], ["C", "8f", 0.1932, 0.1788, 0.9368], ["C", "8f", 0.1999, 0.3179, 0.0673], ["C", "8f", 0.2298, 0.3786, 0.6337], ["O", "8f", 0.1007, 0.0534, 0.9851], ["O", "8f", 0.1166, 0.0873, 0.7144], ["O", "8f", 0.1659, 0.1355, 0.4002], ["Cl", "8f", 0.0116, 0.243, 1.0107], ["Cl", "8f", 0.1372, 0.4038, 0.1435]], "relaxed_in": "r²SCAN+rVV10", "starting_structure": "a measured one from the Crystallography Open Database"}, "values": {"electron_mass_mₑ": 4.2, "electron_masses_by_direction_mₑ": {"along b": 2.6, "at 11° from a": 3.6, "at 11° from the normal to the ab plane": 18}, "electron_density_of_states_mass_mₑ": 4.1, "effective_density_of_conduction_states_at_300_K_per_cm3": 2.1e+20, "conduction_bottom_at": "zone-boundary point k = (0, 1, 0)", "distance_to_the_next_conduction_band_eV": 0.0, "hole_mass_mₑ": 5.8, "hole_masses_by_direction_mₑ": {"at 3° from the normal to the bc plane": 3.4, "at 3° from c": 6.3, "along b": 15}, "hole_density_of_states_mass_mₑ": 8.2, "effective_density_of_valence_states_at_300_K_per_cm3": 5.9e+20, "valence_top_at": "near k = (0.07, 1, −0.26)", "distance_to_the_next_valence_band_eV": 0.0}, "ground_state": {"method": "r²SCAN+rVV10", "program": "dft", "energy_above_hull_meV_per_atom": 291, "magnetic_order": "none"}, "notes_on_the_results": {"notes": ["The valence band comes within 0.02 eV of its top at the zone-boundary point k = (0, 1, 0) too.", "The remaining notes are on the crystal's structure and ground state.", "Its volume ends 5% smaller than in the measured structure from which it began."], "on_the_method": {"known_error": "We have no test on bands as narrow as its electrons' and holes', whose masses depend strongly on the functional, and whose real carriers often hop as small polarons."}}, "run_times": {"this_property": ["r²SCAN+rVV10 single point with band energies, 6 runs (58 atoms, 12 k-points): from 9 s (bands at 1 k-point) to 92 s (bands at 320 k-points) on 16 vCPUs (AMD EPYC), summing to 5.3 min.", "BoltzTraP2, band interpolation and Boltzmann transport (58 atoms, 10 bands, 408 irreducible k-points): 4 s on 4 vCPUs (Intel Xeon).", "Together these used 86 vCPU-minutes."]}}